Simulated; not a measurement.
{"formula": "LiBaInSb2", "space_group": "I-4m2", "property": "electric field gradients and quadrupole couplings", "method": {"name": "r²SCAN+rVV10", "program": "dft", "known_error": "In our tests on 74 crystals, 83 quadrupole couplings of various elements lay typically 10% from the measured ones, and within 25% four times in five, though small ones can be far off."}, "notes": ["The gradients are for atoms at rest. Vzz is the tensor's principal value of largest size. A coupling is the size of eQVzz/h, for the isotope's tabulated quadrupole moment Q (Stone, IAEA, INDC(NDS)-0833, 2021).", "Spin–orbit coupling is left out, which can move the gradients at and beside In and Sb. In our tests it moved some heavy elements' by next to nothing, and Bi's in Bi₂Se₃ by over half.", "The remaining notes are on the crystal's structure and ground state.", "The ground state's two gaps alone don't show whether spin–orbit coupling has inverted the bands.", "With spin–orbit coupling a gap in r²SCAN+rVV10 is usually too narrow, unless the bands are inverted, so it needn't be nearer the real one than the gap without."], "caution": "The crystal's structure or ground state is in some doubt; see the notes after the results.", "values": {"sites": {"Li": {"Vzz_1e21_V_per_m2": -0.057, "asymmetry": 0.0, "isotope": "7Li", "quadrupole_coupling_size_MHz": 0.055, "highest_NQR_line_MHz": 0.028}, "Ba": {"Vzz_1e21_V_per_m2": 1.48, "asymmetry": 0.0, "isotope": "137Ba", "quadrupole_coupling_size_MHz": 8.43, "highest_NQR_line_MHz": 4.22}, "In": {"Vzz_1e21_V_per_m2": 1.67, "asymmetry": 0.0, "isotope": "115In", "quadrupole_coupling_size_MHz": 31.3, "highest_NQR_line_MHz": 5.21}, "Sb": {"Vzz_1e21_V_per_m2": -24.8, "asymmetry": 0.2, "Vzz_axis": "at right angles to c", "isotope": "121Sb", "quadrupole_coupling_size_MHz": 325, "highest_NQR_line_MHz": 96.8}}}, "structure": {"cell": {"a": 4.496, "c": 14.719}, "sites": [["Li", "2a", 0, 0, 0], ["Ba", "2c", 0, 0.5, 0.25], ["In", "2b", 0, 0, 0.5], ["Sb", "4f", 0, 0.5, 0.6224]], "relaxed_in": "r²SCAN+rVV10", "starting_structure": "a guess, made by putting other elements into another crystal's structure, and relaxing or resizing it with learned potentials"}, "ground_state": {"method": "r²SCAN+rVV10", "program": "dft", "energy_above_hull_meV_per_atom": 0, "magnetic_order": "none"}, "notes_on_the_results": {"notes": ["By Löwdin's projections, Sb's p orbital along the axis of Vzz holds 1.51 electrons, and the two across it 1.18 each on average. These counts move charge from anions to cations, so they compare only between sites with like neighbours, and to about 0.03 electron. In our tests such counts followed large changes of a gradient, but not always those of about 10%.", "The remaining notes are on the crystal's structure and ground state.", "An estimate puts this formula's other structure higher. It rests on a stored DFT result in the DFT code's r²SCAN, shifted by a fit to the scale of the DFT code's r²SCAN+rVV10. Only the shift depends on a structure that a learned potential relaxed.", "In r²SCAN+rVV10, a gap as narrow as this crystal's is often half the real one, or less."]}, "run_times": {"this_property": ["r²SCAN+rVV10 single point with electric field gradients (5 atoms, 243 k-points): 10 s on 4 vCPUs (AMD EPYC).", "r²SCAN+rVV10 single point (5 atoms, 243 k-points): 21 s on 4 vCPUs (Intel Xeon).", "Together these used 2.1 vCPU-minutes."]}}